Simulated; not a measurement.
{"formula": "Zr2Mn3Ir", "space_group": "R-3m", "property": "electric field gradients and quadrupole couplings", "method": {"name": "r²SCAN", "program": "dft", "known_error": "These runs use the DFT code's usual PAW data, as the ground state did."}, "notes": ["The gradients are for atoms at rest. Vzz is the tensor's principal value of largest size. A coupling is the size of eQVzz/h, for the isotope's tabulated quadrupole moment Q (Stone, IAEA, INDC(NDS)-0833, 2021).", "Spin–orbit coupling is left out, which can move the gradients at and beside Ir. In our tests it moved some heavy elements' by next to nothing, and Bi's in Bi₂Se₃ by over half.", "The remaining notes are on the crystal's structure and ground state.", "r²SCAN can give a metal moments that are too large, or that the real one lacks, and can choose the wrong order.", "r²SCAN's large moments on Mn made several metals' volumes over 5% too large in our tests."], "caution": "Some of these results are doubtful; see the notes after them.", "structure": {"cell": {"a": 5.131, "c": 12.894}, "sites": [["Zr", "6c", 0, 0, 0.3746], ["Mn", "9d", 0.5, 0, 0.5], ["Ir", "3a", 0, 0, 0]], "relaxed_in": "r²SCAN", "starting_structure": "a calculated one from the Alexandria database"}, "values": {"sites": {"Zr": {"Vzz_1e21_V_per_m2": -2.03, "asymmetry": 0.16, "isotope": "91Zr", "quadrupole_coupling_size_MHz": 8.66, "highest_NQR_line_MHz": 2.58}, "Mn": {"Vzz_1e21_V_per_m2": -3.8, "asymmetry": 0.38, "isotope": "55Mn", "quadrupole_coupling_size_MHz": 30.4, "highest_NQR_line_MHz": 8.87}, "Ir": {"Vzz_1e21_V_per_m2": -7.17, "asymmetry": 0.58, "Vzz_axis": "at 56° to its shortest bond (to Mn)", "isotope": "191Ir", "quadrupole_coupling_size_MHz": 141, "highest_NQR_line_MHz": 74.6}}}, "ground_state": {"method": "r²SCAN", "program": "dft", "energy_above_hull_meV_per_atom": 0, "magnetic_order": "ferrimagnetic", "kind_of_order_is_decided_in_this_method": false}, "notes_on_the_results": {"notes": ["By Löwdin's projections in the DFT code, Ir's d orbitals hold 8.03 electrons, and dxy + dx²−y² − (dxz + dyz)/2 − dz² is +0.02, with z along the axis of Vzz. These counts move charge from anions to cations, so they compare only between sites with like neighbours, and to about 0.03 electron. A positive imbalance makes Vzz more positive, but uneven p orbitals, which aren't counted, often outweigh it.", "The gradient at Ir is less sure than the known error says.", "At Zr and Mn, a coarser mesh of k-points may change the gradient by up to a quarter, or by 0.04 × 10²¹ V/m² where it is small.", "The gradients are those of the magnetic state, whose order, uneven filling of the orbitals or slight distortion can give a site a gradient or an asymmetry that the structure's symmetry forbids. Where it makes a site's atoms differ, the largest is given. Vzz runs from −3.80 to −3.36 at Mn. An NQR line leaves out the hyperfine field of that order, which would split it.", "The remaining notes are on the crystal's structure and ground state.", "The magnetic order is undecided, since the lowest states are too close to rank with confidence.", "In its magnetic order, a distortion strains the crystal by up to 1.7%, which is averaged out in the structure that is given."]}, "run_times": {"this_property": ["r²SCAN single point with electric field gradients (6 atoms, 16×16×16 k-mesh, spin-polarised): 81 s on 16 vCPUs (Intel Xeon).", "r²SCAN single point with electric field gradients on a coarser k-mesh as a check (6 atoms, 1,872 k-points, spin-polarised): 26 s on 16 vCPUs (Intel Xeon).", "r²SCAN single point (6 atoms, 1,024 k-points, spin-polarised): 51 s on 16 vCPUs (AMD EPYC).", "Together these used 42 vCPU-minutes."]}}